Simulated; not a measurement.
{"formula": "AgI", "space_group": "F-43m", "property": "piezoelectric response", "method": {"name": "r²SCAN+rVV10, from the Berry phases and stresses of strained cells, the Born charges and the vibrations at Γ, at 0 K, with the response to a field in r²SCAN", "program": "dft", "known_error": "In our tests of r²SCAN on three crystals like wurtzite, d₃₃ was 2 to 20% from the measured one, and a soft crystal's coefficients, or those whose electrons' and atoms' parts largely cancel, can be much further off."}, "notes": ["The coefficients are the independent ones of one domain, in Voigt's notation, with x along a and y in the plane of a and b. e is for a held strain, and d for a free crystal. Both change sign in the inverted crystal.", "The values leave out spin–orbit coupling.", "The remaining notes are on the crystal's structure and ground state.", "A real form can lie above another if it is made at high pressure or temperature. DFT can also misrank two forms, as r²SCAN puts rutile above anatase, and hcp Co above bcc.", "r²SCAN+rVV10 puts Cu's and Ag's filled d levels too high, so such a compound's gap is typically 1 to 2 eV too narrow, and can close.", "With spin–orbit coupling a gap in r²SCAN+rVV10 is usually too narrow, so it needn't be nearer the real one than the gap without."], "values": {"largest_longitudinal_e_C_per_m2": 0.26, "largest_longitudinal_d_pC_per_N": 20.6, "largest_shear_d_pC_per_N": 35.7, "size_of_hydrostatic_d_pC_per_N": 0.0, "largest_longitudinal_g_mV_m_per_N": 320, "largest_thickness_coupling_k2_percent": 2.9, "largest_shear_thickness_coupling_k2_percent": 12.6, "largest_clamped_film_e31f_C_per_m2": 0.31, "largest_harvesting_figure_GPa": 1.7, "e_C_per_m2": {"e14": 0.23}, "d_pC_per_N": {"d14": 35.7}, "elastic_constants_GPa": {"C11": 35.0, "C12": 31.0, "C44": 6.4}}, "structure": {"cell": {"a": 6.518}, "sites": [["Ag", "4a", 0, 0, 0], ["I", "4c", 0.25, 0.25, 0.25]], "relaxed_in": "r²SCAN+rVV10", "starting_structure": "a measured one from the Crystallography Open Database"}, "ground_state": {"method": "r²SCAN+rVV10", "program": "dft", "energy_above_hull_meV_per_atom": 22, "magnetic_order": "none"}, "notes_on_the_results": {"notes": ["The longitudinal e is largest in size along [111], at +0.26 C/m². Of that, −0.36 comes from the electrons with the atoms held, and +0.62 from the atoms' shifts, which follow the vibration at 104 cm⁻¹ (54% Ag and 46% I, by kinetic energy).", "A plate's most nearly longitudinal thickness vibration has a coupling k² of up to 2.9%, with the plate's normal along [111]. Along it, the static permittivity with the cell held is 6.4, and the stiffness against stretching is 41 GPa. A shear thickness vibration's k² is up to 12.6%, with the normal along [110]. Its motion is along (x, y, z) = (0.00, 0.00, 1.00), with an e of 0.23 C/m² in size and a stiffness at zero field of 6.4 GPa. The static permittivity along that normal is 6.4.", "In a film that its substrate holds in the plane, the transverse coefficient e₃₁,f, which is the charge on its faces for a stretch in the plane, is up to 0.31 C/m² in size, with the film's normal along (x, y, z) = (0.59, 0.59, 0.56). With that normal, e₃₁,f is −0.31 C/m² for any stretch in the plane. Of the −0.31, +0.43 comes from the electrons with the atoms held, and −0.74 from the atoms' shifts, which follow the vibration at 104 cm⁻¹ (54% Ag and 46% I, by kinetic energy). The harvesting figure e₃₁,f²/ε is up to 1.7 GPa, with the normal along (x, y, z) = (0.59, 0.59, 0.56), where the film's relative permittivity is 6.5.", "In size, the largest longitudinal d is 20.6 pC/N, along [111]. The largest voltage coefficient g of a plate with electrodes on its faces, which is d over the free crystal's permittivity, both along its normal, is 320 mV m/N, along [111]. The largest shear coefficient of any cut is 35.7 pC/N in size, with the field along [001], and the shear in the plane normal to the field. The crystal isn't polar, so an equal pressure on all sides gives no polarisation.", "The remaining notes are on the crystal's structure and ground state.", "The crystal lies 22 meV per atom above another structure of this formula, one from the Materials Project in space group P6_3mc."]}, "run_times": {"this_property": ["r²SCAN+rVV10 finite-difference Γ-point phonons with their ground state (2 atoms, 6×6×6 k-mesh): 13 s on 4 vCPUs (AMD EPYC).", "r²SCAN DFPT permittivity and Born charges with their ground state (2 atoms, 6×6×6 k-mesh, 8×8×8 k-mesh for the density and further k-points of its own for the field's response): 17 s on 4 vCPUs (AMD EPYC).", "r²SCAN+rVV10 single point with Berry-phase polarisation, 3 runs (2 atoms, 7×7×7 k-mesh): 5 to 6 s each on 4 vCPUs (AMD EPYC), summing to 17 s.", "Together these used 3.1 vCPU-minutes."]}}